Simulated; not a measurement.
{"formula": "Co(H2PO4)2·2H2O", "space_group": "P2_1/c", "property": "band gap", "method": {"name": "HSE06, without phonons or spin–orbit coupling", "program": "dft", "known_error": "In our tests on 44 magnetic insulators of 3d metals, HSE06 missed the measured gap, mostly an edge of absorption, by 0.7 eV on average, and was usually too wide."}, "notes": ["Excitations within a partly filled d shell can absorb light far below this gap.", "Coordinates of k are in the reciprocal axes of the conventional cell.", "The remaining notes are on the crystal's structure and ground state.", "r²SCAN+U+rVV10 can choose the wrong magnetic order, or give one to a crystal that really has none."], "values": {"band_gap_eV": 5.12, "gap_type": "direct", "valence_top_at": "zone-boundary point k = (0.5, 0.5, −0.5)", "conduction_bottom_at": "zone-boundary point k = (0.5, 0.5, −0.5)", "least_direct_gap_eV": 5.12, "sizes_of_the_largest_moments_within_atomic_spheres_μB": {"Co": 2.67}}, "structure": {"cell": {"a": 5.24, "b": 9.897, "c": 8.603, "beta": 124.45}, "sites": [["Co", "2a", 0, 0, 0], ["H", "4e", 0.1268, 0.2224, 0.5105], ["H", "4e", 0.4548, 0.6106, 0.0984], ["H", "4e", 0.4062, 0.5775, 0.3368], ["H", "4e", 0.4155, 0.0461, 0.7295], ["P", "4e", 0.0907, 0.7152, 0.8375], ["O", "4e", 0.0264, 0.1689, 0.8597], ["O", "4e", 0.1323, 0.6329, 0.3655], ["O", "4e", 0.1458, 0.1669, 0.616], ["O", "4e", 0.4049, 0.6406, 0.9735], ["O", "4e", 0.4709, 0.0379, 0.2075]], "relaxed_in": "r²SCAN+U+rVV10 (U = 2.3 eV on Co)", "starting_structure": "a measured one from the Crystallography Open Database"}, "ground_state": {"method": "r²SCAN+U+rVV10", "program": "dft", "energy_above_hull_meV_per_atom": 0, "band_gap_eV": 3.97, "magnetic_order": "antiferromagnetic"}, "notes_on_the_results": {"notes": ["The conduction bands are as low at the zone-boundary point k = (0, 0, 0.5), to within 0.01 eV."]}, "run_times": {"this_property": ["HSE06 single point with band energies (42 atoms, 20 k-points, bands at 6 k-points, spin-polarised): 2.1 min on 16 vCPUs (AMD EPYC)."]}}